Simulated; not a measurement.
{"material": "monolayer InSe on W(110)", "family": "contacts to monolayer semiconductors", "design": {"channel": "InSe", "contact": "W", "face": null}, "system": "monolayer InSe on W(110)", "channel": "InSe", "contact": "W", "contact_structure": "bcc", "contact_face": "(110)", "method": "One unstrained sheet on a slab of the contact, relaxed in r²SCAN+rVV10 by our DFT code, with 0.1 eV of Gaussian smearing, from a structure that the learned potential PET-MAD had chosen and relaxed. The free sheet's HSE06 band edges, with spin–orbit shifts from r²SCAN in VASP, are placed by the electrostatic potential at the sheet's innermost atoms. The values are the cells' weighted mean.", "check_against_measurements": {"summary": "Against published spectra of 18 monolayers on clean conductors (such as those of Bruix et al.), hole barriers were 0.20 eV off (root mean square, and 0.64 at worst), and the change from one channel to another 0.13 eV off, while three monolayer transistors' electron barriers (Xing et al. and Liu et al.) were 0.16 to 0.63 eV under the calculated ones. The change from one contact to another is much less sure: in those spectra it was 0.23 eV off, no better than predicting no change (0.20), and in devices, mostly of thicker flakes that were calculated as one sheet, it was 0.34 eV off against 0.42, a gain that rests on one laboratory's series, with only 5 of 14 large calculated changes measured at half their size or more. One more measured contact gave no result, as its relaxation didn't settle. A later comparison, with one spectrum each of MoSSe, WSSe, PtTe₂, phosphorene, arsenene and PbI₂ (such as that of Sakano et al.), was worse: their hole barriers were 0.38 eV off (0.73 for phosphorene), and a change of channel 0.41 eV, against 0.73 for predicting none. Beyond those, only the dichalcogenides of Mo and W, PtSe₂, InSe and GaSe were compared. The other properties, the metallic compounds and most of the other contacts weren't.", "properties": {"electron barrier": {"bar": "missed, with an error of 0.23 eV in a change of contact in spectra, against 0.20 for predicting no change, though it met the bar in devices and, over all the spectra, for a change of channel", "least_change_taken_as_resolved": "0.45 eV"}, "hole barrier": {"bar": "missed, with an error of 0.23 eV in a change of contact in spectra, against 0.20 for predicting no change, though it met the bar in devices and, over all the spectra, for a change of channel", "least_change_taken_as_resolved": "0.45 eV"}}, "failed": {"a barrier's change between two contacts, against spectra": "an error in a change of 0.23 eV, against a bar of 0.40 and 0.20 for predicting no change, though it beat that against devices"}}, "limits": "This is an ideal, clean and static contact to an undoped sheet, unlike a metal that is evaporated straight onto one. The free sheet's edges are moved rigidly, which leaves out the contact's screening of the gap and the mixing of their states. Barriers read from transistors can be far lower. Only pure Fe, Co and Ni have spin, and no charge density wave is looked for, though a contact's free top layer can relax into one. The sheet can shift one thin slab's work function by up to about 0.3 eV.", "caution": "Some of these results are doubtful; see the notes after them.", "definitions": "The electron barrier is the sheet's conduction edge less the Fermi level, and the hole barrier the Fermi level less its valence edge. The spacing is between the two facing planes of atoms. The work of separation parts the two without letting either relax.", "free_sheet": {"structure": "GaSe type", "lattice_A": [4.007, 4.007], "ionisation_energy_eV": 6.473, "electron_affinity_eV": 4.061}, "values": {"electron_barrier_eV": 1.079, "hole_barrier_eV": 1.333, "work_function_of_slab_underside_eV": 5.03, "vacuum_level_change_on_adding_sheet_eV": 0.315, "rigid_work_of_separation_J_per_m2": 4.73, "spacing_between_outer_planes_A": 1.96}, "cells": [{"contact_thickness": "4 planes", "contact_strains": [0.0193, -0.0347], "area_A2": 55.62, "weight": 0.5, "values": {"electron_barrier_eV": 1.09, "hole_barrier_eV": 1.322, "work_function_of_slab_underside_eV": 5.036, "vacuum_level_change_on_adding_sheet_eV": 0.382, "rigid_work_of_separation_J_per_m2": 4.767, "spacing_between_outer_planes_A": 1.961}, "largest_force_eV_per_A": 0.03, "structure_from_learned_potential": {"cell_A": [[0.0, 6.941, 0.0], [-8.014, 0.0, 0.0], [0.0, 0.0, 29.104]], "symbols": ["In", "In", "Se", "Se", "In", "In", "Se", "Se", "In", "In", "Se", "Se", "In", "In", "Se", "Se", "W", "W", "W", "W", "W", "W", "W", "W", "W", "W", "W", "W", "W", "W", "W", "W", "W", "W", "W", "W", "W", "W", "W", "W", "W", "W", "W", "W", "W", "W", "W", "W"], "positions_A": [[-10.982, 3.492, 19.985], [-13.158, 4.466, 18.185], [-10.78, 5.655, 21.528], [-11.336, 7.383, 15.715], [-12.949, 6.88, 20.648], [-14.712, 7.002, 18.191], [-12.609, 9.21, 21.798], [-13.568, 9.932, 15.552], [-6.636, 3.461, 20.68], [-8.459, 3.738, 18.259], [-6.825, 5.69, 22.104], [-7.653, 5.541, 15.647], [-8.637, 6.615, 20.316], [-8.249, 8.522, 16.182], [-8.908, 9.133, 21.224], [-10.529, 10.873, 15.546], [-0.004, 0.068, 13.612], [-0.932, 4.356, 13.662], [-2.03, 1.748, 13.817], [-3.009, 6.008, 13.649], [-4.025, 3.501, 13.581], [-4.974, 0.872, 13.732], [-6.023, 5.195, 13.7], [-7.057, 2.557, 13.583], [-6.512, 0.434, 11.418], [-7.513, 4.772, 11.418], [-0.501, 2.169, 11.418], [-1.503, 6.507, 11.418], [-2.504, 3.904, 11.418], [-3.506, 1.301, 11.418], [-4.508, 5.639, 11.418], [-5.51, 3.036, 11.418], [-5.009, 0.868, 9.172], [-6.011, 5.205, 9.172], [-7.012, 2.603, 9.172], [0.0, 6.941, 9.172], [-1.002, 4.338, 9.172], [-2.004, 1.735, 9.172], [-3.005, 6.073, 9.172], [-4.007, 3.47, 9.172], [-3.506, 1.301, 7.0], [-4.508, 5.639, 7.0], [-5.51, 3.036, 7.0], [-6.512, 0.434, 7.0], [-7.513, 4.772, 7.0], [-0.501, 2.169, 7.0], [-1.503, 6.507, 7.0], [-2.504, 3.904, 7.0]]}, "structure_after_dft": {"cell_A": [[0.0, 6.941, 0.0], [-8.014, 0.0, 0.0], [0.0, 0.0, 29.104]], "symbols": ["In", "In", "Se", "Se", "In", "In", "Se", "Se", "In", "In", "Se", "Se", "In", "In", "Se", "Se", "W", "W", "W", "W", "W", "W", "W", "W", "W", "W", "W", "W", "W", "W", "W", "W", "W", "W", "W", "W", "W", "W", "W", "W", "W", "W", "W", "W", "W", "W", "W", "W"], "positions_A": [[-11.111, 3.404, 20.044], [-12.891, 4.617, 18.028], [-10.848, 5.714, 21.425], [-11.395, 7.376, 15.745], [-13.036, 7.001, 20.734], [-14.397, 7.286, 18.182], [-12.711, 9.274, 21.971], [-13.598, 10.009, 15.586], [-6.532, 3.501, 20.491], [-8.424, 3.842, 18.217], [-6.97, 5.685, 21.954], [-7.644, 5.571, 15.655], [-8.716, 6.509, 20.039], [-8.197, 8.528, 16.203], [-8.868, 9.101, 20.908], [-10.516, 10.823, 15.594], [-0.022, 0.062, 13.629], [-0.953, 4.346, 13.69], [-2.014, 1.753, 13.85], [-3.006, 6.013, 13.675], [-4.024, 3.519, 13.623], [-4.966, 0.857, 13.731], [-6.033, 5.201, 13.693], [-7.016, 2.561, 13.582], [-6.512, 0.434, 11.45], [-7.513, 4.772, 11.45], [-0.501, 2.169, 11.45], [-1.503, 6.507, 11.45], [-2.504, 3.904, 11.45], [-3.506, 1.301, 11.45], [-4.508, 5.639, 11.45], [-5.51, 3.036, 11.45], [-5.009, 0.868, 9.201], [-6.011, 5.205, 9.201], [-7.012, 2.603, 9.201], [0.0, 6.941, 9.201], [-1.002, 4.338, 9.201], [-2.004, 1.735, 9.201], [-3.005, 6.073, 9.201], [-4.007, 3.47, 9.201], [-3.506, 1.301, 7.024], [-4.508, 5.639, 7.024], [-5.51, 3.036, 7.024], [-6.512, 0.434, 7.024], [-7.513, 4.772, 7.024], [-0.501, 2.169, 7.024], [-1.503, 6.507, 7.024], [-2.504, 3.904, 7.024]]}}, {"contact_thickness": "5 planes", "contact_strains": [0.0193, -0.0347], "area_A2": 55.62, "weight": 0.5, "values": {"electron_barrier_eV": 1.067, "hole_barrier_eV": 1.345, "work_function_of_slab_underside_eV": 5.024, "vacuum_level_change_on_adding_sheet_eV": 0.248, "rigid_work_of_separation_J_per_m2": 4.693, "spacing_between_outer_planes_A": 1.96}, "largest_force_eV_per_A": 0.03, "structure_from_learned_potential": {"cell_A": [[0.0, 6.941, 0.0], [-8.014, 0.0, 0.0], [0.0, 0.0, 31.28]], "symbols": ["In", "In", "Se", "Se", "In", "In", "Se", "Se", "In", "In", "Se", "Se", "In", "In", "Se", "Se", "W", "W", "W", "W", "W", "W", "W", "W", "W", "W", "W", "W", "W", "W", "W", "W", "W", "W", "W", "W", "W", "W", "W", "W", "W", "W", "W", "W", "W", "W", "W", "W", "W", "W", "W", "W", "W", "W", "W", "W"], "positions_A": [[-6.858, 1.629, 22.891], [-8.514, 1.802, 20.372], [-6.572, 3.953, 24.072], [-7.566, 4.734, 17.812], [-8.577, 5.109, 22.863], [-10.414, 5.525, 20.482], [-8.775, 7.345, 24.28], [-9.651, 7.274, 17.904], [-2.545, 1.327, 22.47], [-2.222, 3.328, 18.488], [-2.84, 3.848, 23.383], [-4.521, 5.647, 17.814], [-4.942, 5.161, 22.252], [-7.072, 6.123, 20.419], [-4.684, 7.348, 23.748], [-5.343, 9.111, 17.981], [-0.014, -0.01, 15.955], [-1.049, 4.293, 15.845], [-2.011, 1.811, 15.879], [-2.944, 6.091, 15.925], [-4.031, 3.483, 16.094], [-5.015, 0.806, 15.912], [-6.027, 5.238, 15.841], [-6.981, 2.613, 15.994], [-6.512, 0.434, 13.683], [-7.513, 4.772, 13.683], [-0.501, 2.169, 13.683], [-1.503, 6.507, 13.683], [-2.504, 3.904, 13.683], [-3.506, 1.301, 13.683], [-4.508, 5.639, 13.683], [-5.51, 3.036, 13.683], [-5.009, 0.868, 11.426], [-6.011, 5.205, 11.426], [-7.012, 2.603, 11.426], [0.0, 6.941, 11.426], [-1.002, 4.338, 11.426], [-2.004, 1.735, 11.426], [-3.005, 6.073, 11.426], [-4.007, 3.47, 11.426], [-3.506, 1.301, 9.172], [-4.508, 5.639, 9.172], [-5.51, 3.036, 9.172], [-6.512, 0.434, 9.172], [-7.513, 4.772, 9.172], [-0.501, 2.169, 9.172], [-1.503, 6.507, 9.172], [-2.504, 3.904, 9.172], [-2.004, 1.735, 7.0], [-3.005, 6.073, 7.0], [-4.007, 3.47, 7.0], [-5.009, 0.868, 7.0], [-6.011, 5.205, 7.0], [-7.012, 2.603, 7.0], [0.0, 0.0, 7.0], [-1.002, 4.338, 7.0]]}, "structure_after_dft": {"cell_A": [[0.0, 6.941, 0.0], [-8.014, 0.0, 0.0], [0.0, 0.0, 31.28]], "symbols": ["In", "In", "Se", "Se", "In", "In", "Se", "Se", "In", "In", "Se", "Se", "In", "In", "Se", "Se", "W", "W", "W", "W", "W", "W", "W", "W", "W", "W", "W", "W", "W", "W", "W", "W", "W", "W", "W", "W", "W", "W", "W", "W", "W", "W", "W", "W", "W", "W", "W", "W", "W", "W", "W", "W", "W", "W", "W", "W"], "positions_A": [[-6.817, 1.681, 22.801], [-7.774, 2.037, 20.053], [-6.795, 3.84, 24.349], [-7.581, 4.868, 17.834], [-8.585, 5.015, 22.869], [-10.258, 5.442, 20.426], [-8.93, 7.397, 23.957], [-9.692, 7.287, 17.897], [-2.846, 0.929, 22.129], [-2.087, 3.292, 18.476], [-2.947, 3.657, 22.689], [-4.475, 5.541, 17.868], [-5.252, 5.041, 22.461], [-7.045, 6.1, 20.428], [-4.789, 7.281, 23.863], [-5.364, 9.088, 18.03], [-0.029, -0.004, 15.969], [-1.0, 4.3, 15.839], [-2.033, 1.808, 15.89], [-2.973, 6.085, 15.954], [-4.025, 3.475, 16.108], [-5.022, 0.815, 15.927], [-6.016, 5.254, 15.889], [-6.977, 2.591, 15.999], [-6.512, 0.434, 13.705], [-7.513, 4.772, 13.705], [-0.501, 2.169, 13.705], [-1.503, 6.507, 13.705], [-2.504, 3.904, 13.705], [-3.506, 1.301, 13.705], [-4.508, 5.639, 13.705], [-5.51, 3.036, 13.705], [-5.009, 0.868, 11.463], [-6.011, 5.205, 11.463], [-7.012, 2.603, 11.463], [0.0, 6.941, 11.463], [-1.002, 4.338, 11.463], [-2.004, 1.735, 11.463], [-3.005, 6.073, 11.463], [-4.007, 3.47, 11.463], [-3.506, 1.301, 9.21], [-4.508, 5.639, 9.21], [-5.51, 3.036, 9.21], [-6.512, 0.434, 9.21], [-7.513, 4.772, 9.21], [-0.501, 2.169, 9.21], [-1.503, 6.507, 9.21], [-2.504, 3.904, 9.21], [-2.004, 1.735, 7.028], [-3.005, 6.073, 7.028], [-4.007, 3.47, 7.028], [-5.009, 0.868, 7.028], [-6.011, 5.205, 7.028], [-7.012, 2.603, 7.028], [0.0, 0.0, 7.028], [-1.002, 4.338, 7.028]]}}], "notes_on_the_results": {"notes": ["a bond in the sheet has changed by over 10%, so the barriers only say where the free sheet's edges would lie"]}, "run_times": ["starting structure from the learned potential PET-MAD, 2 runs (48 to 56 atoms): 67 to 95 s each on 16 vCPUs (AMD EPYC).", "r²SCAN+rVV10 relaxation in our DFT code, 2 runs (48 to 56 atoms): 336 to 1,361 s each on 16 vCPUs (AMD EPYC).", "r²SCAN+rVV10 single point in our DFT code, 2 runs (48 to 56 atoms): 100 to 141 s each on 16 vCPUs (AMD EPYC).", "r²SCAN+rVV10 single points on the whole and its two parts in our DFT code, 2 runs (48 to 56 atoms): 122 to 236 s each on 16 vCPUs (AMD EPYC)."]}